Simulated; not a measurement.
{"series": "adsorption of a growth species, as the reaction changes (crystal: GaP; face: (001)-2×4 with mixed dimers; cover: none)", "what_changes": "the reaction", "about": "These values are gathered from the members' own records, and the series may have further members that aren't given here. A pair of members is compared in the methods that have both. The methods disagree on it if two put it in opposite orders, each by more than any stated margin, and it's otherwise too close to tell if one is within that margin. Signs are counted likewise. A percentage is null where the mean size is within the margin. Agreement between methods doesn't show that they're right.", "quantities": [{"quantity": "the adsorption energy, in eV", "methods_and_checks": ["Plane-wave PAW DFT on slabs in the DFT code, with no zero-point terms. A learned potential proposed the structures, r²SCAN+rVV10 converged them, and any other method is a single point on those. This sort of step hasn't been checked against measurements. Where 17 of our saddles' energies from the gas were set against experiments, mostly for small molecules on silicon and metals, r²SCAN+rVV10 was off by 0.38 eV on average (70% of their mean size), and too low in 16. On the same structures the error was 0.30 eV (55%) in rev-vdW-DF2, 0.28 eV (51%) in RPBE. RPBE has no dispersion term, so can put a state that dispersion binds, as it does a large adsorbed molecule, far too high. The methods' agreement is therefore also counted without it."], "members": [{"member": "As₂(g) → As₂*", "note": "Its own record lists a doubt. It opens a bond of the surface's as it binds.", "r²SCAN+rVV10": -3.85, "HSE06-D3(BJ)": -4.2, "rev-vdW-DF2": -3.27, "RPBE": -2.61, "ωB97M-V": -3.77}, {"member": "GaCH₃(g) → GaCH₃*", "note": "Its own record lists a doubt. It opens a bond of the surface's as it binds.", "r²SCAN+rVV10": -2.13, "HSE06-D3(BJ)": -2.11, "rev-vdW-DF2": -1.63, "RPBE": -1.17, "ωB97M-V": -1.89}], "agreement": {"margin": 0.03, "all methods but RPBE": {"on_each_member's_sign": {"agree": 2, "disagree": 0}, "on_each_pair's_order": {"agree": 1, "disagree": 0}}, "all methods": {"on_each_member's_sign": {"agree": 2, "disagree": 0}, "on_each_pair's_order": {"agree": 1, "disagree": 0}}, "HSE06-D3(BJ) against r²SCAN+rVV10": {"on_each_member's_sign": {"agree": 2, "disagree": 0}, "on_each_pair's_order": {"agree": 1, "disagree": 0}, "mean_difference": -0.165, "mean_absolute_difference_as_percent_of_the_mean_size": 6.2, "mean_absolute_difference_in_changes_between_members_as_percent_of_their_mean_size": 21.5}, "rev-vdW-DF2 against r²SCAN+rVV10": {"on_each_member's_sign": {"agree": 2, "disagree": 0}, "on_each_pair's_order": {"agree": 1, "disagree": 0}, "mean_difference": 0.54, "mean_absolute_difference_as_percent_of_the_mean_size": 18.1, "mean_absolute_difference_in_changes_between_members_as_percent_of_their_mean_size": 4.7}, "ωB97M-V against r²SCAN+rVV10": {"on_each_member's_sign": {"agree": 2, "disagree": 0}, "on_each_pair's_order": {"agree": 1, "disagree": 0}, "mean_difference": 0.16, "mean_absolute_difference_as_percent_of_the_mean_size": 5.4, "mean_absolute_difference_in_changes_between_members_as_percent_of_their_mean_size": 9.3}, "RPBE against r²SCAN+rVV10": {"on_each_member's_sign": {"agree": 2, "disagree": 0}, "on_each_pair's_order": {"agree": 1, "disagree": 0}, "mean_difference": 1.1, "mean_absolute_difference_as_percent_of_the_mean_size": 36.8, "mean_absolute_difference_in_changes_between_members_as_percent_of_their_mean_size": 16.3}}}]}